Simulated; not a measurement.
{"material": "amorphous Si₈₅P₁₅ oxide", "family": "silicate glasses and oxynitrides", "design": {"base": "Si", "second": "P", "second_percent": 15, "third": null, "third_percent": 0, "fourth": null, "fourth_percent": 0, "nitrogen": 0}, "nominal_atomic_percent": {"O": 67.48, "P": 4.88, "Si": 27.64}, "method": "One cell of this glass, which learned potentials quenched from the melt and DFT then relaxed. One cell's values scatter about the glass's. Springs kept the hot anions from pairing. So fast a quench leaves more disorder than a real glass has, and the composition may really crystallise or unmix. VASP then calculated the cells in r²SCAN+rVV10 at one k-point, without spin. A cell counts as relaxed if no force is over 0.15 eV/Å. A learned potential proposes how the ions follow a strain or a field, and directions in which it slides are pinned. That can leave one cell's modulus a fifth too high. The moduli are Voigt's averages, an upper bound. Neighbours are counted within 1.32 times the cation's usual distance to its three nearest anions, and their means are over the cations. The mean bond length averages each kind of bond's median. The formation energy is from the elements' crystals and molecules, whose runs had their own cutoff and k-meshes, with no correction. The electrons' responses are plain r²SCAN's. The spectrum is of independent electrons on a finer mesh, with the empty bands raised by HSE06's shift. Tauc's line is fitted where α is 30,000 to 200,000 per cm, and no gap is given where it ends well below the cells' lowest transitions. The index is at 633 nm, from ε∞ in a finite field, with that spectrum's dispersion.", "check_against_measurements": {"summary": "Against measurements on dense films and bulk glasses of oxides and oxynitrides, this method's mean error, and its root-mean-square error in a change, were: density 1% low and 5% (45 cases); Young's modulus 18% low and 21% (29 cases); index 1% high and 3% (34 cases); dielectric constant κ 3% low and 37% (76 cases); Tauc gap 13% low and 23% (31 cases, and 1 with no value). Over amorphous materials of all sorts, they were 1% high and 2% for 50 bond lengths, and 1% high and 13% for 53 coordination numbers. No formation energy or thermal conductivity was compared.", "properties": {"density": {"bar": "met", "least_change_taken_as_resolved": "12%"}, "Young's modulus": {"bar": "missed, with an error in a change of 21% (23% among films), against a bar of 11% and 64% for predicting no change", "least_change_taken_as_resolved": "26%"}, "refractive index": {"bar": "missed, with an error in a change of 4.1% among films, against a bar of 3.5% and 19% for predicting no change", "least_change_taken_as_resolved": "7%"}, "dielectric constant κ": {"bar": "missed, with an error in a change of 37% (45% among films), against a bar of 15% and 90% for predicting no change", "least_change_taken_as_resolved": "57%"}, "Tauc gap": {"bar": "missed, with an error in a change of 23%, against a bar of 9% and 39% for predicting no change", "least_change_taken_as_resolved": "26%"}, "mean bond length": {"bar": "missed, with an error in a change of 2.7% among films, against a bar of 2% and 22% for predicting no change", "least_change_taken_as_resolved": "4%"}, "mean coordination number": {"bar": "missed, with an error in a change of 13% (15% among films), against a bar of 10% and 69% for predicting no change", "least_change_taken_as_resolved": "17%"}}}, "atoms_in_the_cell": {"O": 69, "P": 6, "Si": 27}, "density_g_per_cm3": 2.313, "youngs_modulus_gpa": 58.054, "mean_coordination": 4.03, "mean_bond_length_angstrom": 1.611, "formation_energy_ev_per_atom": -2.81, "static_dielectric_constant": 4.002, "refractive_index": 1.479, "tauc_gap_ev": 7.869, "bulk_modulus_gpa": 40.179, "shear_modulus_gpa": 23.052, "electronic_dielectric_constant": 2.165, "hse06_gap_between_levels_at_gamma_ev": 6.233, "failures": [], "structure_from_the_learned_potential": {"cubic_cell_side_angstrom": 11.384, "positions_angstrom": {"O": [[2.06, 1.958, 5.364], [5.611, 3.338, 3.232], [11.353, 5.547, 4.929], [10.749, 1.696, 1.159], [4.121, 9.75, 0.751], [7.127, 4.374, 8.651], [7.313, 10.914, 8.271], [1.982, 8.63, 10.235], [10.233, 5.419, 7.364], [3.213, 5.042, 1.137], [4.314, 2.572, 0.826], [11.157, 0.636, 5.808], [10.406, 3.49, 3.64], [0.139, 9.177, 6.446], [2.243, 2.508, 8.085], [2.449, 4.431, 6.403], [0.971, 5.101, 2.564], [5.533, 8.506, 7.476], [0.119, 2.978, 6.741], [0.539, 7.089, 8.195], [5.477, 10.908, 2.571], [8.969, 0.613, 6.99], [4.109, 6.618, 6.144], [2.875, 3.738, 10.296], [0.843, 4.654, 8.799], [9.72, 7.416, 5.54], [8.729, 0.353, 0.355], [0.895, 0.06, 3.635], [9.872, 10.142, 8.952], [2.552, 9.076, 7.754], [3.25, 4.532, 3.638], [11.102, 11.35, 10.86], [8.867, 9.481, 6.593], [2.131, 10.819, 5.881], [3.405, 9.553, 3.117], [1.127, 10.683, 8.864], [8.82, 3.69, 10.461], [10.194, 9.732, 4.25], [5.434, 5.888, 3.428], [10.544, 10.685, 1.802], [5.409, 8.348, 2.334], [6.111, 7.921, 4.872], [0.6, 2.523, 10.28], [2.711, 7.039, 2.857], [8.019, 1.846, 8.859], [7.835, 8.506, 8.819], [2.225, 8.348, 5.126], [4.581, 4.898, 8.064], [6.492, 1.518, 6.852], [6.012, 6.718, 9.388], [9.874, 5.866, 2.75], [7.592, 4.422, 2.09], [10.863, 4.257, 0.484], [10.842, 1.201, 8.387], [8.814, 4.962, 5.134], [6.791, 2.044, 1.573], [7.946, 2.665, 3.769], [5.391, 0.402, 11.08], [9.297, 2.629, 6.009], [6.561, 6.216, 6.891], [7.577, 7.041, 2.658], [6.3, 2.827, 10.573], [10.308, 5.85, 9.767], [8.779, 5.961, 0.442], [3.455, 10.591, 9.641], [4.931, 4.236, 5.562], [1.727, 2.894, 1.161], [0.868, 8.934, 2.888], [5.653, 9.269, 10.079]], "P": [[4.672, 9.746, 2.225], [10.15, 0.309, 0.669], [11.251, 5.842, 8.506], [7.004, 3.104, 2.648], [7.597, 0.947, 7.61], [2.238, 9.632, 9.212]], "Si": [[6.145, 7.331, 3.363], [5.671, 1.865, 0.303], [7.548, 3.173, 9.62], [11.016, 11.234, 9.221], [1.233, 0.564, 5.154], [0.276, 2.834, 0.448], [4.805, 4.529, 4.006], [3.07, 3.55, 0.501], [6.241, 8.28, 8.955], [4.675, 10.366, 10.716], [1.709, 2.977, 6.598], [2.273, 8.443, 3.513], [8.46, 5.869, 2.016], [10.014, 5.877, 5.806], [8.531, 9.802, 8.135], [11.042, 4.984, 3.442], [9.696, 4.938, 10.958], [10.099, 8.986, 5.7], [1.743, 9.319, 6.343], [11.301, 10.225, 3.169], [10.387, 1.653, 6.826], [1.642, 3.323, 9.332], [9.141, 3.415, 4.682], [2.527, 5.476, 2.54], [6.079, 5.515, 8.293], [5.564, 7.377, 6.309], [3.932, 5.04, 6.584]]}}, "structure_relaxed_by_dft": {"cubic_cell_side_angstrom": 11.37, "positions_angstrom": {"O": [[2.062, 1.956, 5.345], [5.605, 3.348, 3.215], [11.336, 5.527, 4.923], [10.72, 1.695, 1.155], [4.107, 9.741, 0.762], [7.142, 4.366, 8.645], [7.308, 10.899, 8.261], [1.946, 8.629, 10.23], [10.215, 5.396, 7.353], [3.222, 5.038, 1.131], [4.31, 2.563, 0.826], [11.151, 0.628, 5.803], [10.39, 3.481, 3.624], [0.137, 9.161, 6.435], [2.237, 2.504, 8.073], [2.453, 4.428, 6.396], [0.971, 5.111, 2.55], [5.534, 8.497, 7.488], [0.121, 2.976, 6.728], [0.494, 7.096, 8.19], [5.454, 10.935, 2.559], [8.957, 0.608, 6.973], [4.114, 6.614, 6.145], [2.872, 3.729, 10.283], [0.856, 4.671, 8.774], [9.705, 7.399, 5.527], [8.716, 0.338, 0.345], [0.888, 0.061, 3.62], [9.869, 10.129, 8.941], [2.54, 9.055, 7.753], [3.237, 4.522, 3.631], [11.092, 11.344, 10.849], [8.854, 9.46, 6.588], [2.127, 10.795, 5.87], [3.4, 9.56, 3.121], [1.133, 10.677, 8.852], [8.815, 3.659, 10.468], [10.175, 9.715, 4.237], [5.414, 5.9, 3.423], [10.533, 10.668, 1.786], [5.409, 8.374, 2.347], [6.111, 7.924, 4.877], [0.577, 2.545, 10.262], [2.729, 7.036, 2.851], [8.014, 1.839, 8.836], [7.838, 8.486, 8.824], [2.229, 8.322, 5.119], [4.589, 4.879, 8.057], [6.487, 1.506, 6.835], [6.01, 6.698, 9.393], [9.859, 5.863, 2.741], [7.584, 4.421, 2.09], [10.84, 4.26, 0.51], [10.818, 1.21, 8.382], [8.79, 4.953, 5.115], [6.793, 2.05, 1.566], [7.927, 2.658, 3.759], [5.386, 0.393, 11.07], [9.288, 2.629, 6.003], [6.568, 6.211, 6.891], [7.565, 7.042, 2.662], [6.287, 2.817, 10.554], [10.289, 5.812, 9.75], [8.75, 5.96, 0.429], [3.458, 10.55, 9.625], [4.937, 4.234, 5.552], [1.723, 2.886, 1.162], [0.867, 8.916, 2.879], [5.659, 9.246, 10.092]], "P": [[4.662, 9.76, 2.232], [10.134, 0.309, 0.664], [11.224, 5.832, 8.493], [6.994, 3.108, 2.64], [7.589, 0.94, 7.595], [2.228, 9.615, 9.203]], "Si": [[6.135, 7.34, 3.363], [5.666, 1.856, 0.306], [7.545, 3.157, 9.614], [11.01, 11.226, 9.211], [1.241, 0.56, 5.138], [0.267, 2.838, 0.453], [4.795, 4.532, 3.996], [3.068, 3.545, 0.502], [6.243, 8.26, 8.964], [4.672, 10.343, 10.712], [1.713, 2.974, 6.58], [2.277, 8.434, 3.505], [8.445, 5.875, 2.009], [9.995, 5.86, 5.796], [8.525, 9.782, 8.131], [11.029, 4.978, 3.427], [9.676, 4.924, 10.956], [10.084, 8.968, 5.688], [1.743, 9.294, 6.335], [11.283, 10.208, 3.154], [10.376, 1.649, 6.814], [1.636, 3.331, 9.316], [9.124, 3.405, 4.669], [2.528, 5.477, 2.529], [6.085, 5.499, 8.292], [5.568, 7.375, 6.311], [3.936, 5.033, 6.58]]}}, "run_times": ["melt and quench on the learned potential PET-MAD-S 1.6 (with VASP's single points, to correct its pressure), 2 runs (98 atoms): 5,123 to 5,296 s each on 4 vCPUs (AMD EPYC).", "r²SCAN+rVV10 relaxation in VASP, 6 runs (98 to 102 atoms): 231 to 1,006 s each on 16 vCPUs (AMD EPYC, Intel Xeon).", "r²SCAN response to a field in VASP, 4 runs (98 to 102 atoms): 665 to 1,546 s each on 16 vCPUs (AMD EPYC, Intel Xeon).", "r²SCAN response to a field in VASP (again, by damped steps, as the Born charges had missed their sum rule), 2 runs (98 to 102 atoms): 1,224 to 2,846 s each on 16 vCPUs (AMD EPYC, Intel Xeon).", "r²SCAN+rVV10 force constants in VASP, 4 runs (98 to 102 atoms): 403 to 858 s each on 16 vCPUs (AMD EPYC, Intel Xeon).", "r²SCAN+rVV10 elastic constants in VASP, 6 runs (98 to 102 atoms): 728 to 1,436 s each on 16 vCPUs (AMD EPYC, Intel Xeon).", "HSE06 levels in VASP, 4 runs (98 to 102 atoms): 125 to 171 s each on 16 vCPUs (AMD EPYC, Intel Xeon).", "r²SCAN optical spectrum in VASP, 4 runs (98 to 102 atoms): 381 to 840 s each on 16 vCPUs (AMD EPYC).", "melt and quench on the learned potential PET-MAD-S 1.6, 4 runs (98 to 102 atoms): 2,750 to 7,714 s each on 4 vCPUs (AMD EPYC, Intel Xeon)."]}